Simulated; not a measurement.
{"material": "amorphous As₃₅Ge₂₃Se₄₂", "nominal_atomic_percent": {"As": 35.0, "Ge": 23.0, "Se": 42.0}, "how_its_cells_were_made": "A learned potential (a NEP) cooled 6 melts of about 99 atoms (starting temperature 1200 K) at 0.7 K/ps, under 0.3 GPa, and another, PET-MAD, annealed them. VASP, in r²SCAN+rVV10 without spin, then relaxed each glass's atoms and volume at 0 K. The melts were cooled under a load, which was chosen to bring six trial glasses near their measured densities. So fast a quench leaves more disorder than a real glass has, and the composition may really crystallise or unmix.", "cell": "Number 6 of 6. One cell's values scatter about the glass's.", "atoms_in_the_cell": {"As": 34, "Ge": 23, "Se": 41}, "structure": {"method": "A learned potential's quench, last relaxed in r²SCAN+rVV10 by our DFT code.", "cubic_cell_side_angstrom": 14.088, "positions_angstrom": {"As": [[3.13, 10.27, 4.25], [5.72, 0.75, 11.05], [6.59, 1.9, 2.16], [6.64, 9.7, 5.0], [0.3, 12.41, 1.82], [4.88, 0.82, 7.34], [5.39, 6.57, 7.67], [1.23, 6.63, 10.21], [6.84, 0.85, 8.86], [11.24, 5.86, 1.98], [11.0, 1.81, 10.3], [1.88, 5.26, 0.25], [10.1, 4.05, 5.39], [11.67, 13.02, 4.79], [11.95, 4.08, 10.56], [2.34, 7.65, 13.8], [3.03, 7.82, 4.31], [10.46, 12.5, 8.76], [9.37, 4.57, 3.1], [5.39, 7.28, 11.5], [10.48, 10.67, 7.07], [13.68, 5.85, 13.65], [7.36, 8.52, 12.3], [9.52, 11.05, 10.59], [5.27, 10.03, 2.98], [12.75, 11.2, 6.14], [12.9, 3.67, 12.8], [12.24, 1.44, 2.68], [10.95, 6.18, 8.43], [9.55, 11.76, 4.98], [0.37, 7.72, 12.23], [5.15, 8.41, 9.31], [11.57, 12.61, 13.65], [10.99, 6.36, 5.89]], "Ge": [[7.44, 7.03, 0.18], [1.93, 10.59, 2.09], [2.73, 8.61, 9.67], [11.04, 4.05, 0.3], [3.52, 12.23, 11.0], [8.13, 12.97, 8.04], [9.18, 7.31, 11.21], [5.12, 1.59, 4.06], [2.04, 7.6, 6.52], [1.81, 1.32, 2.47], [8.19, 6.57, 3.73], [12.25, 3.38, 4.33], [13.33, 2.09, 7.76], [5.12, 4.11, 13.21], [13.28, 7.31, 8.78], [4.41, 2.88, 1.24], [8.63, 2.73, 10.06], [5.09, 12.41, 2.34], [11.65, 9.91, 11.1], [2.08, 0.29, 9.26], [5.26, 7.67, 5.43], [12.35, 11.57, 2.92], [8.74, 4.9, 11.41]], "Se": [[13.0, 9.69, 9.15], [0.94, 13.63, 3.78], [14.08, 3.67, 9.38], [2.89, 4.59, 12.26], [8.32, 8.24, 2.0], [9.52, 12.67, 12.34], [8.21, 13.6, 5.76], [7.72, 1.6, 12.1], [6.06, 5.74, 4.25], [10.42, 1.88, 1.14], [9.42, 7.96, 8.94], [5.93, 2.57, 6.06], [11.15, 7.95, 12.4], [10.98, 1.96, 7.87], [13.87, 6.97, 6.47], [2.06, 9.67, 7.66], [3.3, 2.21, 8.56], [3.17, 5.71, 7.45], [5.4, 6.03, 0.72], [14.05, 2.26, 1.33], [7.03, 10.87, 8.4], [3.07, 2.94, 3.73], [6.29, 5.08, 10.95], [9.06, 7.75, 5.6], [13.16, 5.32, 3.29], [12.69, 9.62, 4.25], [4.43, 13.46, 4.38], [13.07, 11.37, 12.3], [3.23, 0.81, 0.68], [2.05, 14.01, 11.61], [5.44, 10.92, 6.67], [10.77, 11.04, 1.22], [5.71, 12.54, 11.85], [2.71, 10.08, 11.61], [3.43, 12.51, 8.65], [0.83, 8.61, 1.35], [8.67, 4.8, 13.87], [6.82, 13.72, 1.38], [0.02, 13.98, 8.2], [3.57, 11.5, 0.6], [0.07, 2.8, 5.66]]}}, "density": {"method": "The volume that VASP's r²SCAN+rVV10 gave after the learned potential's quench.", "known_error": "It was about 4% under the measured density in 32 chalcogenide glasses and films.", "g_per_cm3": 4.43}, "thermal_conductivity": {"method": "Calculated by the harmonic theory of Allen and Feldman, in r²SCAN+rVV10 without spin, by our plane-wave PAW DFT code. That relaxed the cell's atoms again at its volume, to 0.003 eV/Å, and found its force constants by perturbation theory, at 300 eV and Γ. They were interpolated to 4×4×4 wavevectors, with the long-ranged forces of the Born charges. A mode's diffusivity sums its couplings to the others by the heat flux, and we gave that sum's delta function a Gaussian's standard deviation of 0.45 meV, which is four spacings of the lower half of the modes. The modes have Bose–Einstein statistics, and the structure is frozen at every temperature. Anharmonicity, the long free paths of sound waves, any electrons' heat and a film's interfaces are left out.", "known_error": "It usually reads low, and it failed its check on changes. For about 35 chalcogenide glasses and films at room temperature, it gave a median of about 0.75 of the measured value, and 0.6 to 1.15 for eight in ten. Most bulk selenides read about 0.7, as did Ge₂Sb₂Te₅, the best-measured film, while one laboratory's films and two Te-rich glasses mostly read high. It followed the changes among bulk Ge–Ga–Se glasses, but among like tellurides it did worse than assuming none. Other temperatures are unchecked, and many such glasses soften or crystallise below 600 K.", "cautions": ["Some of these results are doubtful; see the notes after them."], "at_300_k_w_per_m_k": 0.169, "along_x_y_and_z_at_300_k_w_per_m_k": [0.181, 0.124, 0.201], "by_temperature_w_per_m_k": {"100 K": 0.15, "150 K": 0.161, "200 K": 0.165, "250 K": 0.168, "300 K": 0.169, "400 K": 0.17, "500 K": 0.171, "600 K": 0.171}, "notes_on_the_results": {"cautions": ["In this cell, some interpolated modes away from Γ are imaginary, and are left out."]}}, "dielectric_response": {"method": "Perturbation theory in r²SCAN+rVV10 by our DFT code, on one shifted k-point, with the ions' part from the harmonic modes at Γ. One soft mode can dominate that part in a cell.", "known_error": "These weren't checked against measurements, and defect levels in a quenched cell's gap can inflate them. In 99 chalcogenide cells the electronic constant was a median 6% above that of a method in VASP, and the static one 9%.", "electronic_dielectric_constant": 8.64, "static_dielectric_constant": 12.9, "mean_born_charges_e": {"As": 0.21, "Ge": 2.16, "Se": -1.38}}, "run_times": ["r²SCAN+rVV10 relaxation, perturbation theory with a field and Allen–Feldman sums in our DFT code (98 atoms): 953 s on 16 vCPUs (AMD EPYC)."]}